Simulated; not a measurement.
{"series": "On fluorinated bixbyite Y₂O₃(111), with 3.1 F per nm², a compound of Si hands one Cl to one Y atom, and leaves with one of the surface's halogen atoms", "what_changes": "the ligands that stay", "about": "These values are gathered from the members' own records, and the series may have further members that aren't given here. A pair of members is compared in the methods that have both. The methods disagree on it if two put it in opposite orders, each by more than any stated margin, and it's otherwise too close to tell if one is within that margin. Signs are counted likewise. A percentage is null where the mean size is within the margin. Agreement between methods doesn't show that they're right.", "quantities": [{"quantity": "the barrier from the lowest earlier minimum on the surface to the saddle, in eV", "methods_and_checks": ["A model of a step in thermal atomic layer etching. Materials and reagents are varied systematically, so this pair needn't be a known or workable etch. A star marks what is bound to the surface. Each gas is the one written molecule, though some would condense or form dimers, as those of Al and Ga do strongly. Plane-wave PAW DFT on slabs in the DFT code, with no zero-point terms. A learned potential proposed the structures, r²SCAN+rVV10 converged them, and any other method is a single point on those. This sort missed our check against the temperatures at which chlorosilanes begin to exchange Cl for F on fluoride powders, which tests only an order. Over 14 cases, the path's highest point over the free reagent in r²SCAN+rVV10 put 16 of 22 like pairs (73%) in the measured order, where the mark was 75% and chance gives 50%. No other reagent or sort of surface was tested. Si(CH₃)₄, which doesn't react, lay above SiCl₄ on 5 of the 5 fluorides that have both values, where the mark was 5 of 6. No single step's measured barrier was found. RPBE has no dispersion term, so can put a state that dispersion binds, as it does a large adsorbed molecule, far too high. The methods' agreement is therefore also counted without it. A search with twice the effort and another seed led DFT to a highest saddle or a product over 0.1 eV lower in 8 of 28 repeated cases (by up to 1.19 eV), and to another sort of outcome in 3. On bare oxides alone, it found a lower one in 4 of 7. "], "members": [{"member": "SiCl₂(CH₃)₂", "note": "F* + SiCl₂(CH₃)₂ → Cl* + SiFCl(CH₃)₂. Si goes to a bridging F of the same Y atom. Its own record lists a doubt. It counts from the gas bound at another site. ", "r²SCAN+rVV10": 1.12, "HSE06-D3(BJ)": 1.2, "rev-vdW-DF2": 1.16, "RPBE": 1.5, "ωB97M-V": 1.17}, {"member": "SiHCl(CH₃)₂", "note": "F* + SiHCl(CH₃)₂ → Cl* + SiHF(CH₃)₂. Si goes to a bridging F of the same Y atom. Its own record lists a doubt. It counts from the gas bound at another site. ", "r²SCAN+rVV10": 1.21, "HSE06-D3(BJ)": 1.29, "rev-vdW-DF2": 1.25, "RPBE": 1.44, "ωB97M-V": 1.27}], "agreement": {"margin": 0.03, "all methods but RPBE": {"on_each_member's_sign": {"agree": 2, "disagree": 0}, "on_each_pair's_order": {"agree": 1, "disagree": 0}}, "all methods": {"on_each_member's_sign": {"agree": 2, "disagree": 0}, "on_each_pair's_order": {"agree": 0, "disagree": 1}}, "HSE06-D3(BJ) against r²SCAN+rVV10": {"on_each_member's_sign": {"agree": 2, "disagree": 0}, "on_each_pair's_order": {"agree": 1, "disagree": 0}, "mean_difference": 0.08, "mean_absolute_difference_as_percent_of_the_mean_size": 6.9, "mean_absolute_difference_in_changes_between_members_as_percent_of_their_mean_size": 0.0}, "rev-vdW-DF2 against r²SCAN+rVV10": {"on_each_member's_sign": {"agree": 2, "disagree": 0}, "on_each_pair's_order": {"agree": 1, "disagree": 0}, "mean_difference": 0.04, "mean_absolute_difference_as_percent_of_the_mean_size": 3.4, "mean_absolute_difference_in_changes_between_members_as_percent_of_their_mean_size": 0.0}, "ωB97M-V against r²SCAN+rVV10": {"on_each_member's_sign": {"agree": 2, "disagree": 0}, "on_each_pair's_order": {"agree": 1, "disagree": 0}, "mean_difference": 0.055, "mean_absolute_difference_as_percent_of_the_mean_size": 4.7, "mean_absolute_difference_in_changes_between_members_as_percent_of_their_mean_size": 11.1}, "RPBE against r²SCAN+rVV10": {"on_each_member's_sign": {"agree": 2, "disagree": 0}, "on_each_pair's_order": {"agree": 0, "disagree": 1}, "mean_difference": 0.305, "mean_absolute_difference_as_percent_of_the_mean_size": 26.2, "mean_absolute_difference_in_changes_between_members_as_percent_of_their_mean_size": 166.7}}}, {"quantity": "the largest rise on the whole way from the reactants to the products, any desorption included, in eV", "methods_and_checks": ["A model of a step in thermal atomic layer etching. Materials and reagents are varied systematically, so this pair needn't be a known or workable etch. A star marks what is bound to the surface. Each gas is the one written molecule, though some would condense or form dimers, as those of Al and Ga do strongly. Plane-wave PAW DFT on slabs in the DFT code, with no zero-point terms. A learned potential proposed the structures, r²SCAN+rVV10 converged them, and any other method is a single point on those. This sort missed our check against the temperatures at which chlorosilanes begin to exchange Cl for F on fluoride powders, which tests only an order. Over 14 cases, the path's highest point over the free reagent in r²SCAN+rVV10 put 16 of 22 like pairs (73%) in the measured order, where the mark was 75% and chance gives 50%. No other reagent or sort of surface was tested. Si(CH₃)₄, which doesn't react, lay above SiCl₄ on 5 of the 5 fluorides that have both values, where the mark was 5 of 6. No single step's measured barrier was found. RPBE has no dispersion term, so can put a state that dispersion binds, as it does a large adsorbed molecule, far too high. The methods' agreement is therefore also counted without it. A search with twice the effort and another seed led DFT to a highest saddle or a product over 0.1 eV lower in 8 of 28 repeated cases (by up to 1.19 eV), and to another sort of outcome in 3. On bare oxides alone, it found a lower one in 4 of 7. "], "members": [{"member": "SiCl₂(CH₃)₂", "note": "F* + SiCl₂(CH₃)₂ → Cl* + SiFCl(CH₃)₂. Si goes to a bridging F of the same Y atom. Its own record lists a doubt. It counts from the gas bound at another site. ", "r²SCAN+rVV10": 1.12, "HSE06-D3(BJ)": 1.2, "rev-vdW-DF2": 1.16, "RPBE": 1.5, "ωB97M-V": 1.17}, {"member": "SiHCl(CH₃)₂", "note": "F* + SiHCl(CH₃)₂ → Cl* + SiHF(CH₃)₂. Si goes to a bridging F of the same Y atom. Its own record lists a doubt. It counts from the gas bound at another site. ", "r²SCAN+rVV10": 1.21, "HSE06-D3(BJ)": 1.29, "rev-vdW-DF2": 1.25, "RPBE": 1.44, "ωB97M-V": 1.27}], "agreement": {"margin": 0.03, "all methods but RPBE": {"on_each_member's_sign": {"agree": 2, "disagree": 0}, "on_each_pair's_order": {"agree": 1, "disagree": 0}}, "all methods": {"on_each_member's_sign": {"agree": 2, "disagree": 0}, "on_each_pair's_order": {"agree": 0, "disagree": 1}}, "HSE06-D3(BJ) against r²SCAN+rVV10": {"on_each_member's_sign": {"agree": 2, "disagree": 0}, "on_each_pair's_order": {"agree": 1, "disagree": 0}, "mean_difference": 0.08, "mean_absolute_difference_as_percent_of_the_mean_size": 6.9, "mean_absolute_difference_in_changes_between_members_as_percent_of_their_mean_size": 0.0}, "rev-vdW-DF2 against r²SCAN+rVV10": {"on_each_member's_sign": {"agree": 2, "disagree": 0}, "on_each_pair's_order": {"agree": 1, "disagree": 0}, "mean_difference": 0.04, "mean_absolute_difference_as_percent_of_the_mean_size": 3.4, "mean_absolute_difference_in_changes_between_members_as_percent_of_their_mean_size": 0.0}, "ωB97M-V against r²SCAN+rVV10": {"on_each_member's_sign": {"agree": 2, "disagree": 0}, "on_each_pair's_order": {"agree": 1, "disagree": 0}, "mean_difference": 0.055, "mean_absolute_difference_as_percent_of_the_mean_size": 4.7, "mean_absolute_difference_in_changes_between_members_as_percent_of_their_mean_size": 11.1}, "RPBE against r²SCAN+rVV10": {"on_each_member's_sign": {"agree": 2, "disagree": 0}, "on_each_pair's_order": {"agree": 0, "disagree": 1}, "mean_difference": 0.305, "mean_absolute_difference_as_percent_of_the_mean_size": 26.2, "mean_absolute_difference_in_changes_between_members_as_percent_of_their_mean_size": 166.7}}}, {"quantity": "the saddle's energy from the gas, in eV", "methods_and_checks": ["A model of a step in thermal atomic layer etching. Materials and reagents are varied systematically, so this pair needn't be a known or workable etch. A star marks what is bound to the surface. Each gas is the one written molecule, though some would condense or form dimers, as those of Al and Ga do strongly. Plane-wave PAW DFT on slabs in the DFT code, with no zero-point terms. A learned potential proposed the structures, r²SCAN+rVV10 converged them, and any other method is a single point on those. This sort missed our check against the temperatures at which chlorosilanes begin to exchange Cl for F on fluoride powders, which tests only an order. Over 14 cases, the path's highest point over the free reagent in r²SCAN+rVV10 put 16 of 22 like pairs (73%) in the measured order, where the mark was 75% and chance gives 50%. No other reagent or sort of surface was tested. Si(CH₃)₄, which doesn't react, lay above SiCl₄ on 5 of the 5 fluorides that have both values, where the mark was 5 of 6. No single step's measured barrier was found. RPBE has no dispersion term, so can put a state that dispersion binds, as it does a large adsorbed molecule, far too high. The methods' agreement is therefore also counted without it. A search with twice the effort and another seed led DFT to a highest saddle or a product over 0.1 eV lower in 8 of 28 repeated cases (by up to 1.19 eV), and to another sort of outcome in 3. On bare oxides alone, it found a lower one in 4 of 7. "], "members": [{"member": "SiCl₂(CH₃)₂", "note": "F* + SiCl₂(CH₃)₂ → Cl* + SiFCl(CH₃)₂. Si goes to a bridging F of the same Y atom. Its own record lists a doubt.", "r²SCAN+rVV10": 0.29, "HSE06-D3(BJ)": 0.14, "rev-vdW-DF2": 0.43, "RPBE": 1.51, "ωB97M-V": 0.32}, {"member": "SiHCl(CH₃)₂", "note": "F* + SiHCl(CH₃)₂ → Cl* + SiHF(CH₃)₂. Si goes to a bridging F of the same Y atom. Its own record lists a doubt.", "r²SCAN+rVV10": 0.35, "HSE06-D3(BJ)": 0.23, "rev-vdW-DF2": 0.47, "RPBE": 1.38, "ωB97M-V": 0.37}], "agreement": {"margin": 0.03, "all methods but RPBE": {"on_each_member's_sign": {"agree": 2, "disagree": 0}, "on_each_pair's_order": {"agree": 1, "disagree": 0}}, "all methods": {"on_each_member's_sign": {"agree": 2, "disagree": 0}, "on_each_pair's_order": {"agree": 0, "disagree": 1}}, "HSE06-D3(BJ) against r²SCAN+rVV10": {"on_each_member's_sign": {"agree": 2, "disagree": 0}, "on_each_pair's_order": {"agree": 1, "disagree": 0}, "mean_difference": -0.135, "mean_absolute_difference_as_percent_of_the_mean_size": 42.2, "mean_absolute_difference_in_changes_between_members_as_percent_of_their_mean_size": 50.0}, "rev-vdW-DF2 against r²SCAN+rVV10": {"on_each_member's_sign": {"agree": 2, "disagree": 0}, "on_each_pair's_order": {"agree": 1, "disagree": 0}, "mean_difference": 0.13, "mean_absolute_difference_as_percent_of_the_mean_size": 40.6, "mean_absolute_difference_in_changes_between_members_as_percent_of_their_mean_size": 33.3}, "ωB97M-V against r²SCAN+rVV10": {"on_each_member's_sign": {"agree": 2, "disagree": 0}, "on_each_pair's_order": {"agree": 1, "disagree": 0}, "mean_difference": 0.025, "mean_absolute_difference_as_percent_of_the_mean_size": 7.8, "mean_absolute_difference_in_changes_between_members_as_percent_of_their_mean_size": 16.7}, "RPBE against r²SCAN+rVV10": {"on_each_member's_sign": {"agree": 2, "disagree": 0}, "on_each_pair's_order": {"agree": 0, "disagree": 1}, "mean_difference": 1.12, "mean_absolute_difference_as_percent_of_the_mean_size": 351.6, "mean_absolute_difference_in_changes_between_members_as_percent_of_their_mean_size": 316.7}}}, {"quantity": "the adsorption energy, in eV", "methods_and_checks": ["A model of a step in thermal atomic layer etching. Materials and reagents are varied systematically, so this pair needn't be a known or workable etch. A star marks what is bound to the surface. Each gas is the one written molecule, though some would condense or form dimers, as those of Al and Ga do strongly. Plane-wave PAW DFT on slabs in the DFT code, with no zero-point terms. A learned potential proposed the structures, r²SCAN+rVV10 converged them, and any other method is a single point on those. This sort missed our check against the temperatures at which chlorosilanes begin to exchange Cl for F on fluoride powders, which tests only an order. Over 14 cases, the path's highest point over the free reagent in r²SCAN+rVV10 put 16 of 22 like pairs (73%) in the measured order, where the mark was 75% and chance gives 50%. No other reagent or sort of surface was tested. Si(CH₃)₄, which doesn't react, lay above SiCl₄ on 5 of the 5 fluorides that have both values, where the mark was 5 of 6. No single step's measured barrier was found. RPBE has no dispersion term, so can put a state that dispersion binds, as it does a large adsorbed molecule, far too high. The methods' agreement is therefore also counted without it. A search with twice the effort and another seed led DFT to a highest saddle or a product over 0.1 eV lower in 8 of 28 repeated cases (by up to 1.19 eV), and to another sort of outcome in 3. On bare oxides alone, it found a lower one in 4 of 7. "], "members": [{"member": "SiCl₂(CH₃)₂", "note": "F* + SiCl₂(CH₃)₂ → Cl* + SiFCl(CH₃)₂. Its own record lists a doubt. ", "r²SCAN+rVV10": -0.83, "HSE06-D3(BJ)": -1.06, "rev-vdW-DF2": -0.73, "RPBE": 0.02, "ωB97M-V": -0.86}, {"member": "SiHCl(CH₃)₂", "note": "F* + SiHCl(CH₃)₂ → Cl* + SiHF(CH₃)₂. Its own record lists a doubt. ", "r²SCAN+rVV10": -0.86, "HSE06-D3(BJ)": -1.06, "rev-vdW-DF2": -0.77, "RPBE": -0.06, "ωB97M-V": -0.89}], "agreement": {"margin": 0.03, "all methods but RPBE": {"on_each_member's_sign": {"agree": 2, "disagree": 0}, "on_each_pair's_order": {"agree": 0, "disagree": 0, "too_close_to_tell": 1}}, "all methods": {"on_each_member's_sign": {"agree": 1, "disagree": 0, "too_close_to_tell": 1}, "on_each_pair's_order": {"agree": 0, "disagree": 0, "too_close_to_tell": 1}}, "HSE06-D3(BJ) against r²SCAN+rVV10": {"on_each_member's_sign": {"agree": 2, "disagree": 0}, "on_each_pair's_order": {"agree": 0, "disagree": 0, "too_close_to_tell": 1}, "mean_difference": -0.215, "mean_absolute_difference_as_percent_of_the_mean_size": 25.4, "mean_absolute_difference_in_changes_between_members_as_percent_of_their_mean_size": 100.0}, "rev-vdW-DF2 against r²SCAN+rVV10": {"on_each_member's_sign": {"agree": 2, "disagree": 0}, "on_each_pair's_order": {"agree": 0, "disagree": 0, "too_close_to_tell": 1}, "mean_difference": 0.095, "mean_absolute_difference_as_percent_of_the_mean_size": 11.2, "mean_absolute_difference_in_changes_between_members_as_percent_of_their_mean_size": 33.3}, "ωB97M-V against r²SCAN+rVV10": {"on_each_member's_sign": {"agree": 2, "disagree": 0}, "on_each_pair's_order": {"agree": 0, "disagree": 0, "too_close_to_tell": 1}, "mean_difference": -0.03, "mean_absolute_difference_as_percent_of_the_mean_size": 3.6, "mean_absolute_difference_in_changes_between_members_as_percent_of_their_mean_size": 0.0}, "RPBE against r²SCAN+rVV10": {"on_each_member's_sign": {"agree": 1, "disagree": 0, "too_close_to_tell": 1}, "on_each_pair's_order": {"agree": 0, "disagree": 0, "too_close_to_tell": 1}, "mean_difference": 0.825, "mean_absolute_difference_as_percent_of_the_mean_size": 97.6, "mean_absolute_difference_in_changes_between_members_as_percent_of_their_mean_size": 166.7}}}]}